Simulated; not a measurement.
{"formula": "TlNpBr5", "space_group": "C2/c", "property": "magnetic ground state among collinear orders", "method": {"name": "r²SCAN+rVV10", "program": "dft", "known_error": "On compounds of Ce, Yb and the actinides in our tests, it told rightly whether a magnet has a net moment or is an antiferromagnet in 29 of 41, and gave moments to 30 of 43 that have no magnetic order."}, "notes": ["The moments are spins alone, and a site's is that within a sphere whose radius is about 0.4 of its atom's shortest bond.", "A label such as Br2 counts that element's sites, in the structure's order.", "The values with spin–orbit coupling rest on a further run, with no atom moved and the spins started along c. All the others leave it out. A small change in an actinide's spin doesn't show that the coupling matters little.", "A partly filled 5f shell has several states in r²SCAN, and a calculation can end in one that is up to 0.1 eV per atom above the lowest, with another gap and another ranking of the magnetic orders.", "The moments on neptunium are the spins alone, without the orbital moment, which opposes the spin and is usually as large or larger. The real moments on neptunium, and their order, may be quite different, or they may vanish.", "r²SCAN puts the filled 5f levels of neptunium too high and the empty ones too low, so the real gap may be much wider than r²SCAN's, as it was by 1.5 to 2 eV in our tests of three dioxides."], "caution": "Some of these results are doubtful; see the notes after them.", "structure": {"cell": {"a": 12.228, "b": 7.54, "c": 11.471, "beta": 114.23}, "sites": [["Tl", "4e", 0, 0.4992, 0.25], ["Np", "4a", 0, 0, 0], ["Br", "4e", 0, 0.0479, 0.25], ["Br", "8f", 0.1177, 0.3165, 1.0349], ["Br", "8f", 0.2074, 0.1756, 0.6235]], "relaxed_in": "r²SCAN+rVV10", "starting_structure": "a calculated one from the Alexandria database"}, "values": {"magnetic_order": "antiferromagnetic", "kind_of_order_is_decided_in_this_method": true, "net_moment_μB_per_formula_unit": 0.0, "site_moments_μB": {"Np": [2.96, -2.96], "Br2": [0.03, -0.03], "Br3": [0.04, -0.04]}, "with_spin_orbit": {"sizes_of_spin_moments_μB": {"Np": 2.8}}, "without_it_on_the_same_k_points": {"sizes_of_spin_moments_μB": {"Np": 2.96}}, "list_of_orders": [{"order": "spins opposed in all of the Np–Np pairs at 5.74 Å and all at 7.18 Å", "energy_meV_per_magnetic_atom": -1.3}, {"order": "the ground state's order (spins opposed in all of the Np–Np pairs at 5.74 Å and none at 7.18 Å)", "energy_meV_per_magnetic_atom": -1.2}, {"order": "spins opposed in half of the Np–Np pairs at 5.74 Å and none at 7.18 Å", "energy_meV_per_magnetic_atom": -0.7}, {"order": "spins opposed in half of the Np–Np pairs at 5.74 Å and half at 7.18 Å", "energy_meV_per_magnetic_atom": -0.5}, {"order": "parallel spins", "energy_meV_per_magnetic_atom": 0}]}, "ground_state": {"method": "r²SCAN+rVV10", "program": "dft", "energy_above_hull_meV_per_atom": 51}, "notes_on_the_results": {"notes": ["By their coarse meshes of k-points, the list's energies can be several meV off.", "The crystal's relaxation moved far from the starting structure.", "Spins are opposed in all of the Np–Np pairs at 5.74 Å and in none at 7.18 Å. The spins form alternating (001) layers, 5.2 Å apart. The pairs that Br bridges at over 140° are Np–Br–Np at 5.74 Å (166°), all opposed.", "This is the lowest state found from 12 collinear starts. The list's distances and energies, per Np, are from rougher runs with fewer k-points, on the structure relaxed from parallel spins. With the full k-points, and relaxed only where that promised a gain, this state lies 1.2 meV per Np below parallel spins. Relaxing this order promised next to no gain, so its structure is the one to which the parallel start relaxed. The order that is lowest in the list has no final run to set against this one, so the pattern of the opposed spins is in doubt. The list leaves out further states, from −0.4 up."]}}